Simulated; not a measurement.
{"formula": "Mg2NbIr3", "space_group": "Cmmm", "property": "plasma frequency and Fermi velocity", "method": {"name": "r²SCAN", "program": "The DFT code and BoltzTraP2 26.3.1", "known_error": "In our tests on 28 metals, its plasma frequencies missed the measured ones by 13% in the median and were mostly too high, most of all in the magnets Fe and FeSn, at 1.7 and 2.6 times the measured."}, "notes": ["BoltzTraP2 interpolated the bands from 9255 irreducible k-points. The sums over the Fermi surface are at 300 K, without spin–orbit coupling. The plasma frequency is Drude's, unscreened. All electrons are taken to have one mean free path λ, which isn't calculated. Correlations that make electrons heavier are left out."], "structure": {"cell": {"a": 4.438, "b": 13.311, "c": 6.204}, "sites": [["Mg", "2a", 0, 0, 0], ["Mg", "2d", 0, 0, 0.5], ["Mg", "4i", 0, 0.3329, 0], ["Nb", "4j", 0, 0.3395, 0.5], ["Ir", "4l", 0, 0.5, 0.2504], ["Ir", "8n", 0, 0.1695, 0.2575]], "relaxed_in": "r²SCAN", "starting_structure": "a calculated one from the Alexandria database"}, "values": {"plasma_frequency_eV": 2.49, "rms_fermi_velocity_1e5_m_per_s": 4.27, "resistivity_times_mean_free_path_1e-16_ohm_m2": 39.4, "lowest_plasma_frequency_eV": 1.51, "highest_plasma_frequency_eV": 2.89, "resistivity_times_mean_free_path_along_best_axis_1e-16_ohm_m2": 29.2, "resistivity_times_mean_free_path_along_worst_axis_1e-16_ohm_m2": 107}, "ground_state": {"method": "r²SCAN", "program": "dft", "energy_above_hull_meV_per_atom": 0, "magnetic_order": "none"}, "notes_on_the_results": {"notes": ["The plasma frequency is 2.89 eV along a, 2.82 along b and 1.51 along c, with a root mean square of 2.49. On their own k-mesh, these sums have 0.20 states per eV and atom at the Fermi level.", "The resistivity times λ is 29.2 × 10⁻¹⁶ Ω m² along a, 30.8 along b and 107 along c, with a harmonic mean of 39.4."]}, "run_times": {"this_property": ["r²SCAN single point with band energies, 23 runs (12 atoms, 270 k-points): from 10 s (bands at 83 k-points) to 31 s (bands at 1,029 k-points) on 16 vCPUs, summing to 8.3 min.", "BoltzTraP2, band interpolation and Boltzmann transport, 4 runs (12 atoms): from 7 s (7 bands, 192 irreducible k-points) to 19 s (10 bands, 1,283 irreducible k-points) on 4 vCPUs (AMD EPYC), summing to 42 s.", "BoltzTraP2, band interpolation and Boltzmann transport, 2 runs (12 atoms, 10 bands): 41 s (3,381 irreducible k-points) and 4.9 min (9,255 irreducible k-points) on 32 vCPUs.", "Together these used 5.2 vCPU-hours."]}}